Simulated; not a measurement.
{"formula": "CsKCu2I4", "space_group": "I222", "property": "refractive index and optical absorption", "method": {"name": "r²SCAN+rVV10 by independent particles, moved to HSE06's gap, without excitons, local fields, phonons or spin–orbit coupling", "program": "dft", "known_error": "In our tests on 54 crystals with direct gaps over 1.2 eV, it missed the refractive index measured below the gap by 3% on average, while Abbe numbers were about a quarter too high, and absorption near the edge was often only half the measured."}, "notes": ["If p, d or f levels of I form a band edge, spin–orbit coupling mixes them, which can brighten a weak or forbidden transition, though not one that parity forbids, and can shrink the spread between polarisations.", "The onsets share the error of HSE06's gap. In our tests on 80 compounds of Cu or Ag, HSE06 missed the measured gap by 0.35 eV on average, and was usually too narrow.", "The remaining notes are on the crystal's structure and ground state.", "r²SCAN binds monovalent Cu in halides too weakly against divalent Cu and the metal, by 0.3 to 0.5 eV for each Cu atom in our tests against measurement. So it makes the real CuCl, CuBr and CuI unstable, and halides with less Cu too stable.", "r²SCAN+rVV10 puts Cu's and Ag's filled d levels too high, so such a compound's gap is typically 1 to 2 eV too narrow, and can close."], "caution": "Some of these results are doubtful; see the notes after them.", "values": {"refractive_index_at_long_wavelengths": 1.89, "electronic_permittivity": 3.58, "refractive_index_at_589_nm": 1.96, "refractive_index_at_589_nm_by_polarisation": {"along a": 1.96, "along b": 1.95, "along c": 1.96}, "birefringence_at_long_wavelengths": 0.024, "birefringence_at_589_nm": 0.01, "abbe_number": 17, "onset_of_direct_absorption_at_1_per_μm_eV": 3.82, "onset_above_band_gap_eV": 0.1, "onset_of_direct_absorption_at_10_per_μm_eV": 3.89, "direct_absorption_at_589_nm_per_μm": 0, "efficiency_of_an_ideal_solar_cell_0.5_μm_thick_by_direct_absorption_percent": 0.2}, "structure": {"cell": {"a": 8.345, "b": 8.802, "c": 8.72}, "sites": [["Cs", "2a", 0, 0, 0], ["K", "2c", 0, 0, 0.5], ["Cu", "4j", 0, 0.5, 0.1453], ["I", "8k", 0.2061, 0.3149, 0.7913]], "relaxed_in": "r²SCAN+rVV10", "starting_structure": "a calculated one from the Alexandria database"}, "ground_state": {"method": "r²SCAN+rVV10", "program": "dft", "energy_above_hull_meV_per_atom": 95, "magnetic_order": "none"}, "notes_on_the_results": {"notes": ["Every transition is moved up by 1.01 eV, which makes the least direct gap 3.82 eV, as in HSE06. The band gap in HSE06 is 3.73 eV, and without phonons nothing is absorbed between the two.", "The transition across r²SCAN+rVV10's least direct gap, at Γ, is weak: its Kane energy 2|p|²/m is 0.81 eV, as a mean over polarisations (0.00 along a, 0.00 along b and 2.4 along c). The first transition at that point whose mean Kane energy is 1 eV or more lies 1.48 eV higher. But absorption is strong just above that gap, so the transition across the least direct gap doesn't describe the edge.", "Some polarisation reaches 1 per μm at 3.82 eV, and at 3.90 eV all of them do, a spread of 0.08 eV. By axis, it is first reached at 3.90 eV along a, 3.90 eV along b and 3.82 eV along c.", "Up to 11 eV, the mean ε₂, smoothed by 0.1 eV, has peaks of 3.4 at 4.1 eV, 1.7 at 4.8 eV, 3.9 at 6.6 eV and 5.2 at 8.1 eV.", "Spin–orbit coupling, which is left out, narrows the least direct gap by 0.13 eV, and may move the onsets by as much."]}, "run_times": {"this_property": ["HSE06 single point with band energies (8 atoms, 3×3×3 k-mesh, bands at 5 k-points): 23 s on 16 vCPUs (Intel Xeon).", "r²SCAN+rVV10 single point with independent-particle optics (8 atoms, 4×4×4 k-mesh, 116 bands, k·p interpolation between the k-points): 1.7 min on 4 vCPUs (Intel Xeon).", "r²SCAN+rVV10 single point with independent-particle optics (8 atoms, 4×4×4 k-mesh, 1 k-point for the optics, 22 empty bands): 52 s on 4 vCPUs (Intel Xeon).", "Together these used 17 vCPU-minutes."]}}